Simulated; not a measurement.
{"formula": "Fr2MnV2O6Br2", "space_group": "Cmm2", "property": "orbital make-up of the electronic states", "method": {"name": "r²SCAN+U (U = 1.7 eV on Mn and 1 eV on V), with Löwdin's projections of the states", "program": "our DFT code", "known_error": "In our tests on eleven compounds of Cr to Ni, VASP's U, which acts on other orbitals than our DFT code's, gave the d states 1 to 9 points more of the valence edge, in one made the lowest empty state another band's, and moved the d states' centre up by up to 0.4 eV and the anion's p down by up to 0.6 in the five where those were compared, while another choice of orbitals often changes a share by 10 to 60% of itself."}, "notes": ["Our DFT code projects the states on free atoms' orbitals, made orthogonal by Löwdin's method, and our own script averages over energy, so counts and shares are approximate.", "A shell's centre is the mean energy of the middle 80% of its filled states, over all its element's atoms, and its marks are the means around their 10% and 90% points. Its count includes its share of the bonds, so a formally empty shell has one too.", "What a shell has below the lowest energy that is counted, as in the 2s bands of N, O and F, is left out, so its count can be short.", "Energies are from the valence-band top, and states are counted down to −12 eV. A shell may have gaps between its marks, so its centre is a mean and needn't be a level. Weight in a distant band can pull a mark far out, and the centre too.", "The U lowers the filled states of the shell that it acts on and raises the empty ones, so these figures depend on its size.", "The shares of the highest filled and the lowest empty state are means over any states that are degenerate with them. Those within 0.3 eV can differ, since a flatter band nearby can outweigh that state.", "The rest of the states lies in shells that aren't named, such as most elements' outer s, or in no orbital, as between the atoms. Most metals' empty p shells aren't projected on, so their neighbours' counts and shares take in part of that weight.", "These states are calculated without spin–orbit coupling, which would split Br 4p.", "The remaining notes are on the crystal's structure and ground state.", "Nearly all the compounds of Fr from which the hull is built are copies of like elements' compounds, so a missing competing phase is likelier than usual.", "In our tests on oxides of divalent Mn or Ni, the gap in r²SCAN with a U was mostly too narrow, by up to 1.8 eV.", "r²SCAN+U can choose the wrong magnetic order, or give one to a crystal that really has none."], "structure": {"cell": {"a": 5.682, "b": 17.74, "c": 5.965}, "sites": [["Fr", "4e", 0, 0.3655, 0], ["Mn", "2a", 0, 0, 0.4853], ["V", "4e", 0, 0.1993, 0.4911], ["O", "4c", 0.25, 0.25, 0.3857], ["O", "4e", 0, 0.1106, 0.3956], ["O", "4e", 0, 0.2004, 0.7621], ["Br", "2a", 0, 0, 0.9194], ["Br", "2b", 0, 0.5, 0.477]], "relaxed_in": "r²SCAN+U (U = 1.7 eV on Mn and 1 eV on V)", "starting_structure": "a guess, made by putting other elements into another crystal's structure, with its cell estimated from like compounds, by learned potentials and a fit to DFT's volumes"}, "values": {"filled_shells": {"Mn 3d": {"electrons_per_atom": 5.2, "centre_eV": -2.48, "lower_mark_eV": -4.1, "upper_mark_eV": -0.4}, "V 3d": {"electrons_per_atom": 2.9, "centre_eV": -4.1, "lower_mark_eV": -5.3, "upper_mark_eV": -2.4}, "O 2p": {"electrons_per_atom": 4.8, "centre_eV": -3.19, "lower_mark_eV": -5.1, "upper_mark_eV": -1.7}, "Br 4p": {"electrons_per_atom": 5.7, "centre_eV": -1.11, "lower_mark_eV": -2.9, "upper_mark_eV": -0.4}}, "shares_within_0.3_eV_of_the_valence_band_top_percent": {"Br 4p": 41, "Mn 3d": 33, "O 2p": 20, "V 3d": 2, "the rest": 3}, "shares_within_0.3_eV_of_the_conduction_band_bottom_percent": {"V 3d": 73, "O 2p": 23, "Mn 3d": 1, "the rest": 3}, "shares_of_the_highest_filled_state_percent": {"Mn 3d": 40, "O 2p": 28, "Br 4p": 25, "V 3d": 3, "the rest": 3}, "shares_of_the_lowest_empty_state_percent": {"V 3d": 74, "O 2p": 21, "Mn 3d": 1, "the rest": 5}}, "ground_state": {"method": "r²SCAN+U", "program": "our DFT code", "energy_above_hull_meV_per_atom": 13, "magnetic_order": "antiferromagnetic"}, "run_times": {"this_property": ["Our DFT code, r²SCAN+U single point with density of states (26 atoms, 3×3×3 k-mesh, 7×7×7 k-mesh for the density of states, spin-polarised): 3.2 min on 16 vCPUs (AMD EPYC)."]}}